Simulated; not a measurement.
{"formula": "TiPtSi", "space_group": "Pnma", "property": "optical response and colour of a metal", "method": {"name": "r²SCAN", "program": "dft", "known_error": "In our tests on 21 metals, its reflectance near 633 nm missed the measured one by 4 percentage points in the median, but by 19 to 28 in copper, TiN and AuAl₂, and in an earlier test by 38 in VN."}, "notes": ["The spectrum is that of independent particles, without local fields or spin–orbit coupling. The free electrons' damping isn't calculated, but taken as 0.1 eV. The transitions between bands are smeared by 0.1 eV, and their lifetimes, which would smooth peaks and dips, are left out.", "A reflectance is a flat surface's at normal incidence, and the colour is that of its mirror reflection in daylight. They and ε are means over polarisations. The film is free-standing and has that mean ε, and the sunlight is AM1.5G. The sphere is far smaller than the wavelength, and a value for a range is a mean over photon energy."], "caution": "Some of these results are doubtful; see the notes after them.", "values": {"unscreened_plasma_energy_of_free_electrons_eV": null, "polarisation_of_plasmon_and_onset": "none, as they are those of the mean ε", "lowest_plasmon_eV": null, "interband_onset_eV": null, "reflectance_percent": {"450 nm": 50, "550 nm": 50, "633 nm": 52, "650 nm": 53}, "permittivity_at_633_nm": {"ε1": 3.4, "ε2": 23}, "interband_ε2": {"0.5 eV": 38, "0.75 eV": 28, "1 eV": 35, "1.25 eV": 36, "1.5 eV": 36, "2 eV": 22, "3 eV": 14, "5 eV": 11}, "colour_CIELAB": {"L*": 77, "a*": 1, "b*": 1, "C*": 1}, "sunlight_absorbed_by_an_opaque_piece_percent": 45, "daylight_through_a_10_nm_film_percent": 22, "width_of_hyperbolic_range_eV": 0.0, "absorption_of_a_small_sphere_in_water_um2_per_um3": {"400 to 700 nm": 14, "700 to 1350 nm": 3.5}, "mean_interband_ε2_from_800_to_2500_nm": 34}, "structure": {"cell": {"a": 6.353, "b": 3.792, "c": 7.346}, "sites": [["Ti", "4c", 0.0268, 0.25, 0.174], ["Pt", "4c", 0.1478, 0.25, 0.5656], ["Si", "4c", 0.2579, 0.25, 0.8763]], "relaxed_in": "r²SCAN", "starting_structure": "a calculated one from the Materials Project"}, "ground_state": {"method": "r²SCAN", "program": "dft", "energy_above_hull_meV_per_atom": 0, "magnetic_order": "none"}, "notes_on_the_results": {"notes": ["In this method it is a semimetal, whose few free carriers depend on how the Fermi level is smeared. Their plasma energy comes out about 1.2 eV (1.0 along a, 1.3 along b and 1.2 along c), which is too rough to count as a value, and the plasmon gets none either.", "Up to 8 eV, the mean ε₂ of the transitions between bands has a local peak of 36 at 1.3 eV. It is already over 1 at 0.3 eV, the lowest energy that is looked at, so no onset is given.", "At 633 nm, by axis, ε is 4.2 + 14i along a, −0.07 + 20i along b and 6.0 + 34i along c. Depending on the polarisation, it reflects 43% along a, 54% along b and 59% along c, a contrast of 16 points.", "The absorption of a small sphere of it in water has no strong, clear peak between 0.5 and 5 eV, but rises to 41 μm² per μm³ by 5 eV. The sphere's plasmon needs ε₁ near −3.5 and a small ε₂.", "From 4.90 eV to 6.50 eV, ε₁ is negative for one polarisation and positive for another, and that is the widest of several such stretches. But to count as hyperbolic it has to be larger in size than ε₂ in both, and no such range is 0.05 eV wide. Within that stretch it comes nearest at 5.04 eV, where ε is 2.5 + 11i along a, −0.91 + 11i along b and 2.0 + 9.7i along c.", "The remaining notes are on the crystal's structure and ground state.", "The ground state's bands, in r²SCAN, touch or overlap only slightly, and that functional can close a real gap."]}, "run_times": {"this_property": ["r²SCAN single point with independent-particle optics (12 atoms, 320 k-points, 95 empty bands): 28 min on 4 vCPUs (AMD EPYC)."]}}